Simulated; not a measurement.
{"formula": "Hf5Mn4Ni", "space_group": "P4/mmm", "property": "magnetocrystalline anisotropy and orbital moments", "method": {"name": "r²SCAN with spin–orbit coupling, in the projected form, by second variation, summed by tetrahedra", "program": "dft", "known_error": "On 20 ferromagnetic metals in our tests, given their measured structures and orders, it had the measured easy direction for 16 and the anisotropy constant within a factor of two for 10, but another order can reverse its sign. r²SCAN has no unique form for spins that can tilt. On 60 random magnets with small cells, in the DFT code but with smearing, older PAW data and coarser k-meshes, the spin–orbit part in its multicollinear form, which we trust less, differed from the projected form's by a median of 21%, and had the other sign for 6. In the projected form, second variation came within 10% of self-consistent runs for 56 of the 58 of those that had both."}, "notes": ["With so heavy an element, second variation can be a third off a self-consistent result.", "The anisotropy is for 0 K, and includes the dipolar energy. We haven't tested the orbital moments against measurements.", "The remaining notes are on the crystal's structure and ground state.", "r²SCAN can give a metal moments that are too large, or that the real one lacks, and can choose the wrong order.", "r²SCAN's large moments on Mn made several metals' volumes over 5% too large in our tests."], "caution": "The crystal's structure or ground state is in some doubt; see the notes after the results.", "structure": {"cell": {"a": 3.169, "c": 16.518}, "sites": [["Hf", "1a", 0, 0, 0], ["Hf", "2g", 0, 0, 0.2191], ["Hf", "2g", 0, 0, 0.4033], ["Mn", "2h", 0.5, 0.5, 0.1115], ["Mn", "2h", 0.5, 0.5, 0.313], ["Ni", "1d", 0.5, 0.5, 0.5]], "relaxed_in": "r²SCAN", "starting_structure": "a calculated one from the Alexandria database"}, "values": {"anisotropy_constant_MJ_per_m3": 7.19, "anisotropy_energy_meV_per_magnetic_atom": 3.7, "easy_axis": "c", "direction_is_clear_of_the_k_point_error": true, "orbital_moments_μB": {"spins along c": {"Hf1": -0.108, "Hf2": -0.045, "Hf3": -0.007, "Mn1": -0.081, "Mn2": -0.004}, "spins along a": {"Hf1": -0.053, "Hf2": -0.029, "Hf3": -0.007, "Mn1": -0.037, "Mn2": 0.006}}}, "ground_state": {"method": "r²SCAN", "program": "dft", "energy_above_hull_meV_per_atom": 110, "magnetic_order": "antiferromagnetic", "kind_of_order_is_decided_in_this_method": false}, "notes_on_the_results": {"notes": ["In the calculated order, spins are parallel out to 12.68 Å, and opposed in all of the Mn1–Mn1 pairs at 12.83 Å and in none at 13.07 Å. An element's sites are numbered as they come in the structure. The real crystal's pattern can be another.", "Spin–orbit coupling is added to the collinear state by second variation. In r²SCAN the spin moments within atomic spheres are Hf1 ±0.46, Hf2 ±0.23, Hf3 ±0.03, Mn1 ±3.46, Mn2 ±0.13 μB. The magnetic atoms are taken to be those of Mn1.", "The easy axis is c. Spins at right angles to it, along a, cost 3.72 meV per magnetic atom more, so K = 7.19 MJ/m³, to within about 0.57 from the k-points and how they are summed.", "In meV per magnetic atom, the energy along a less that along c is made of +4.41 from spin–orbit coupling in second variation with smearing, −0.59 from removing the smearing and −0.10 from the dipolar fields between the atoms (without a sample's shape). Half the change in each element's spin–orbit energy is Hf +4.47, Mn −0.26, Ni +0.01. That splits what two elements cause together equally between them, and would add up to the first part if second order were exact.", "Orbital moments are means over a site's atoms, projected on orthogonalised (Löwdin) atomic orbitals, in second variation, and positive where parallel to the atom's spin.", "The dipolar part is summed over the spin density of the run without spin–orbit coupling. It leaves out each atom's field on itself, taking an atom to be all the points that lie nearest to it.", "In its projected form, r²SCAN sees the spin density only along the direction that is being tested, so a tilt of the spins away from that direction has no exchange field.", "The finest k-mesh has 4,374 points. The directions' energies are summed on it by tetrahedra, which have no smearing but converge more slowly with the k-mesh. The density, the spin and orbital moments and the elements' shares have a Gaussian smearing of 0.1 eV. The PAW data and the cutoff, of 528 eV, are the defaults of the DFT code.", "The remaining notes are on the crystal's structure and ground state.", "The magnetic order is undecided, since the lowest states are too close to rank with confidence."]}, "run_times": {"this_property": ["r²SCAN single point (20 atoms, 162 k-points, spin-polarised): 45 s on 16 vCPUs (Intel Xeon).", "NumPy and SciPy, dipolar sum over the spin density: 11 s on 16 vCPUs (Intel Xeon).", "r²SCAN single point with force-theorem magnetic anisotropy, continued from the converged state, 3 runs (20 atoms, 162 k-points, spin-polarised): from 2.1 min to 18 min (4,374-point k-mesh for the non-self-consistent bands) on 16 vCPUs (Intel Xeon), summing to 28 min.", "Together these used 7.7 vCPU-hours."]}}